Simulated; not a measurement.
{"formula": "Fe3AlGe", "space_group": "R-3m", "property": "plasma frequency and Fermi velocity", "method": {"name": "r²SCAN", "program": "The DFT code and BoltzTraP2 26.3.1", "known_error": "In our tests on 28 metals, its plasma frequencies missed the measured ones by 13% in the median and were mostly too high, most of all in the magnets Fe and FeSn, at 1.7 and 2.6 times the measured."}, "notes": ["BoltzTraP2 interpolated the bands from 595 irreducible k-points. The sums over the Fermi surface are at 300 K, without spin–orbit coupling. The plasma frequency is Drude's, unscreened. All electrons are taken to have one mean free path λ, which isn't calculated. Correlations that make electrons heavier are left out.", "These are the figures of the magnetic order that is given, and can change much with that order.", "The remaining notes are on the crystal's structure and ground state.", "r²SCAN puts the magnetic metals Cr, Fe and Co too low in energy beside many of their compounds, so one that has been made can seem unstable, most of all where that element is among its competing phases.", "r²SCAN can give a metal moments that are too large, or that the real one lacks, and can choose the wrong order."], "caution": "Some of these results are doubtful; see the notes after them.", "structure": {"cell": {"a": 5.037, "c": 18.687}, "sites": [["Fe", "18h", 0.1659, 0.8341, 0.4417], ["Al", "6c", 0, 0, 0.1086], ["Ge", "6c", 0, 0, 0.3317]], "relaxed_in": "r²SCAN", "starting_structure": "a calculated one from the Alexandria database"}, "values": {"plasma_frequency_eV": 1.31, "rms_fermi_velocity_1e5_m_per_s": 1.78, "resistivity_times_mean_free_path_1e-16_ohm_m2": 56.1, "lowest_plasma_frequency_eV": 1.31, "highest_plasma_frequency_eV": 1.32, "resistivity_times_mean_free_path_along_best_axis_1e-16_ohm_m2": 54.6, "resistivity_times_mean_free_path_along_worst_axis_1e-16_ohm_m2": 59.2}, "ground_state": {"method": "r²SCAN", "program": "dft", "energy_above_hull_meV_per_atom": 86, "magnetic_order": "antiferromagnetic"}, "notes_on_the_results": {"notes": ["The plasma frequency is 1.31 eV in the ab plane and 1.32 along c, with a root mean square of 1.31.", "The resistivity times λ is 54.6 × 10⁻¹⁶ Ω m² in the ab plane and 59.2 along c, with a harmonic mean of 56.1.", "In this method it has few carriers, whose number rests on a slight overlap of the bands, so these figures are only rough."]}, "run_times": {"this_property": ["r²SCAN single point with band energies, 8 runs (20 atoms, 400 k-points, spin-polarised): from 21 s (bands at 42 k-points) to 78 s (bands at 320 k-points) on 16 vCPUs, summing to 7.7 min.", "BoltzTraP2, band interpolation and Boltzmann transport, 4 runs (20 atoms, 14 bands): from 5 s (42 irreducible k-points) to 8 s (595 irreducible k-points) on 4 vCPUs, summing to 26 s.", "Together these used 2.1 vCPU-hours."]}}